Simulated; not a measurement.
{"formula": "Li3SmSb2", "space_group": "P-3m1", "property": "phonon-limited electrical resistivity", "method": {"name": "An attempt at harmonic phonons and their coupling to the electrons by linear response in r²SCAN, without spin–orbit coupling, and then at the Boltzmann equation, whose result our own script scales to the converged plasma energy", "program": "our DFT code"}, "notes": ["Our DFT code relaxed the crystal again in r²SCAN, where its volume is the same. Linear response gave its harmonic phonons and their coupling to the electrons, on a mesh that stands for a supercell 14 Å wide. The electrons' smearing of 0.4 eV, with which the phonons were calculated, can hide a weak charge-density wave. For the sums over the Fermi surface, the phonons and their coupling were interpolated onto a much denser mesh.", "The 4f moments of Sm, which would scatter the carriers too, are left out.", "The remaining notes are on the crystal's structure and ground state.", "Sm is calculated as trivalent, with its 4f electrons held in the core, so their moment and levels are left out. Its PAW file is pslibrary's, regenerated with an added f projector that was set by agreement with VASP.", "The ground state's values with spin–orbit coupling are our DFT code's without it, plus the changes that VASP finds in r²SCAN, since our DFT code can't add it with our PAW files that hold 4f electrons in the core."], "caution": "Some of these results are doubtful; see the notes after them.", "structure": {"cell": {"a": 4.567, "c": 7.279}, "sites": [["Li", "1a", 0, 0, 0], ["Li", "2d", "1/3", "2/3", 0.1463], ["Sm", "1b", 0, 0, 0.5], ["Sb", "2d", "1/3", "2/3", 0.7526]], "relaxed_in": "r²SCAN", "starting_structure": "a calculated one from the Materials Project"}, "values": {"resistivity_300K_microohm_cm": null}, "ground_state": {"method": "r²SCAN", "program": "our DFT code", "energy_above_hull_meV_per_atom": 0, "magnetic_order_without_4f_moments": "none"}, "notes_on_the_results": {"notes": ["No value is given. It is a semimetal or a poor metal, with a plasma energy of 0.2 eV in r²SCAN, whose few carriers depend too much on the functional and the mesh.", "Its Fermi surface has features that are too fine for the mesh. The run's numbers follow all the same. They may be far off.", "By the Boltzmann equation, phonons give a perfect crystal 217 μΩ cm at 300 K, as the inverse of its mean conductivity. It is 313 in the plane of a and b, and 134 along c.", "Carriers, in r²SCAN: a plasma energy of 0.22 eV, 0.01 states per eV per atom at the Fermi level, and a root mean square speed of 0.19 × 10⁶ m/s. The plasma energy is a root mean square over directions. It is 0.180 in the plane of a and b, and 0.284 along c.", "Scattering: λ = 0.03, and λ_tr = 0.03 with each collision counted by how much it turns the current. Half of λ_tr comes from phonons under 14.3 meV. The lifetime, by Drude's formula, is 466 fs.", "In μΩ cm, the resistivity is 1207 λ_tr over the square of the plasma energy in eV, times 0.96 for how fully 300 K excites the phonons, and times 0.26 for the rest: the current favours the states that scatter least, and the bands change within kT of the Fermi level. With only the temperature and the phonons' excitation changed, as in Ziman's formula, it rises by 0.360% per K at 300 K, and falls to 37.3 μΩ cm at 77 K, where that formula errs high. Half of the resistivity at 77 K comes from phonons under 13.3 meV.", "The mean free path, weighted by the current, is 34.2 nm. A square wire 8 nm wide along c, the best of three directions at right angles, would have 479 μΩ cm, if its walls scatter every electron diffusely. Wires in other directions may differ: in our two tests on cubic metals, they gave up to 7% more in NiAl, and about twice as much in ReO₃.", "By Drude's formula, the resistivity is scaled from the plasma energy on the Fermi surface's mesh to the converged one. The mean free path isn't scaled, and its change with the mesh isn't given. With an eighth of the points on the mesh for the Fermi surface, the resistivity comes out 6% lower, and changes by up to 14% along single directions, and the wire's differs by 9%. The density of states on the mesh for the Fermi surface is 19% above the converged one, so λ is probably about as much too high. The figure that is given for the states at the Fermi level is the converged one, and not the mesh's. The phonons' own mesh wasn't refined. At q = (0.5, 0, 0) and q = (0.5, 0, 0.5) in the reciprocal axes of the cell that is given, where a distortion would double the primitive cell, the phonons are merely interpolated, so an instability there could be missed.", "The remaining notes are on the crystal's structure and ground state.", "The ground state's bands, in r²SCAN, touch or overlap only slightly, and that functional can close a real gap."], "on_the_method": {"known_error": "In our tests it gave 0.35 to 1.6 times the measured resistivities of 37 compounds, and typically 0.85 times, but no crystal in those tests has 4f moments. Those runs had passed the checks that this one failed."}}, "run_times": {"this_property": ["Our DFT code, r²SCAN single point, 2 runs (6 atoms): 7 s (100 k-points) and 17 s (847 k-points) on 4 vCPUs (Intel Xeon).", "Our DFT code, r²SCAN relaxation, 2 runs (6 atoms): 11 s (196 k-points, 2 steps) and 13 s (320 k-points, 3 steps) on 4 vCPUs (Intel Xeon).", "Our DFT code, r²SCAN DFPT electron–phonon coupling with its ground state, Boltzmann resistivity and Eliashberg equations (6 atoms, 144 k-points, 18-point q-mesh, 3,888-point fine k- and q-mesh): 22 min on 32 vCPUs (AMD EPYC).", "Together these used 12 vCPU-hours."]}}